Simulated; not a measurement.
{"formula": "Mg2C", "space_group": "Fm-3m", "property": "point defect", "of": {"defect": "interstitial H"}, "method": {"name": "HSE06 supercell at one k-point, with the atoms held where r²SCAN left them after a search in PBEsol, and corrected for its size", "program": "VASP 6.6.1, with our DFT code for the band gap and the permittivities, and pydefect 0.10.1 for the correction", "known_error": "Hydrogen's levels were 0.09 eV from measured ones on average in eight semiconductors."}, "notes": ["Charges from +1 to −1 were calculated, in a supercell of 60 atoms whose images lie 10.1 Å apart. There, at one mean-value k-point, away from Γ, VASP relaxed nine defect structures with PBEsol, and then, with r²SCAN, the best at each charge that the defect held. A relaxation stops, often at its first step in the second functional, once it is predicted to gain under 4 meV more in the first or 8 meV in the second, and that gain is counted. One that runs out of steps may have up to 50 meV left. The size correction (after Kumagai and Oba) uses a static permittivity of 15.1.", "Only the nearest neighbours are listed, so longer bonds may be left out.", "The remaining notes are on the crystal's structure and ground state.", "The gap in r²SCAN is typically 20 to 30% too narrow, by our tests."], "caution": "Some of these results are doubtful; see the notes after them.", "values": {"host_band_gap_eV": 1.4, "stable_charges": [1, -1], "further_charges_may_be_stable": true, "transition_levels": [{"charges": "+1/-1", "above_valence_band_eV": 1.36, "below_conduction_band_eV": 0.04}]}, "structure": {"cell": {"a": 5.422}, "sites": [["Mg", "8c", 0.25, 0.25, 0.25], ["C", "4a", 0, 0, 0]], "relaxed_in": "r²SCAN", "starting_structure": "a calculated one from the Materials Cloud three-dimensional crystals database, as copied in the data set Massive Atomic Diversity"}, "ground_state": {"method": "r²SCAN", "program": "our DFT code", "energy_above_hull_meV_per_atom": 161, "magnetic_order": "none"}, "notes_on_the_results": {"notes": ["VASP then ran HSE06 on three of the defect's structures and on the perfect cell, with the atoms held. Those are the states that were stable in r²SCAN or might become so, and the hybrid hasn't tested any other charge. The valence-band top is the perfect cell's highest level, moved by r²SCAN's step from its k-point to the true top, and the gap of 1.4 eV is HSE06's by our DFT code.", "As the Fermi level rises through the gap, the defect's charge goes from +1 to −1. (+1/−1) lies 1.36 eV above the valence-band top and 0.04 eV below the conduction-band bottom. It takes more than one electron at once, but there the charge 0 lies 0.02 eV higher by a hydrogen-like estimate, so near that a negative U isn't shown.", "Counting from the valence-band top, the study from r²SCAN's energies, in the same gap, has (+1/−1) at 1.37 eV.", "At a charge of +1, it has 1 C at 1.14 Å. At a charge of −1, it has 8 Mg at 2.27 to 2.31 Å and 2 C at 2.77 Å.", "The level (+1/−1) lies so near the conduction-band bottom that the charge −1 may not be stable."]}, "run_times": {"this_property": ["Our DFT code, r²SCAN single point (3 atoms, 6×6×6 k-mesh): 4 s on 4 vCPUs (AMD EPYC).", "Our DFT code, HSE06 single point with band energies, 2 runs (3 atoms, 7×7×7 k-mesh): 7 s (bands at 1 k-point) and 10 s (bands at 3 k-points) on 16 vCPUs (AMD EPYC).", "Our DFT code, r²SCAN single point with band energies (3 atoms, 432 k-points, bands at 4 k-points): 4 s on 4 vCPUs (AMD EPYC).", "Our DFT code, r²SCAN DFPT Γ-point phonons, permittivity and Born charges with their ground state (3 atoms, 7×7×7 k-mesh, further k-points of its own for the field's response): 9 s on 4 vCPUs (AMD EPYC).", "pydefect, finite-size charge corrections, 11 runs: 2 s each on 4 vCPUs, summing to 22 s.", "Its runs, timed or not, include those on the perfect crystal, and the semilocal search for the defect's structures."]}}